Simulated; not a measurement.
{"formula": "Ba2AgSbO6", "space_group": "I4/m", "property": "relaxed structure and formation energy", "method": {"name": "r²SCAN", "program": "dft", "known_error": "On oxides and halides in our tests, it missed measured formation enthalpies by 0.07 eV per atom and volumes by 1% on average. Its competing phases and elements may have used any of our builds. Put on one zero, their energies agreed within 0.13 meV per atom in nine of ten, but about one magnetic run in fifty ended in another state."}, "notes": ["A learned potential took the relaxation's first steps, and DFT finished it. No distortion of lower symmetry was looked for, except any that an order of spins or orbitals brings, so the crystal may be unstable against one.", "The values with spin–orbit coupling rest on a further run, with no atom moved. All the others leave it out.", "The hull is built from a list of measured and predicted phases of these elements, in the same method. Most of those were relaxed by a learned potential and then loosely by DFT, which in a few left the potential's cell as it was.", "In our tests the cohesive energies of 22 transition metals missed by 0.4 eV per atom on average, and a compound carries its elements' errors in proportion.", "A label such as O1 counts that element's sites, in the structure's order.", "The formation energy is relative to fcc Ag, bcc Ba, rhombohedral Sb and O₂ molecules.", "Our list of phases has no other structure of this formula, so none was compared.", "In our tests on oxides and fluorides of Cu or Ag that is beyond divalent, the gap in r²SCAN was typically 45 to 65% narrower than HSE06's, which may itself be too wide."], "values": {"formation_energy_eV_per_atom": -1.903, "energy_above_hull_meV_per_atom": 28, "cohesive_energy_eV_per_atom": 4.56, "band_gap_eV": 1.0, "gap_is_direct": false, "least_direct_gap_eV": 1.09, "density_g_per_cm3": 6.83, "volume_Å3_per_atom": 14.6, "magnetic_order": "none", "formation_energy_with_spin_orbit_eV_per_atom": -1.901, "band_gap_with_spin_orbit_eV": 0.97, "least_direct_gap_with_spin_orbit_eV": 1.09, "dimensions_of_bonding": 3, "is_polar": false, "nearest_neighbours_Å": {"Sb–O": 1.94, "Ag–O": 2.03, "Ba–O": 2.8}, "neighbours": {"Ag": "6 O (4 at 2.03 and 2 at 2.67 Å)", "Ba": "12 O (4 at 2.80, 4 at 2.84 and 4 at 3.31 Å) [distorted BaO₁₂ cuboctahedron]", "Sb": "6 O (2 at 1.94 and 4 at 2.03 Å) [SbO₆ octahedron]", "O1": "1 Sb at 1.94 Å, 1 Ag at 2.67 Å and 4 Ba at 2.84 Å", "O2": "1 Sb at 2.03 Å, 1 Ag at 2.03 Å (Sb–O–Ag 158°) and 4 Ba (2 at 2.80 and 2 at 3.31 Å)"}, "shortest_distances_of_other_pairs_Å": {"Ag–Ba": 3.64, "Ba–Sb": 3.64, "Ag–Sb": 3.98, "Ba–Ba": 3.98}, "lowest_mixture_of_other_formulas": [{"formula": "Ba4AgSb3O12", "space_group": "Im-3m", "share_of_atoms": 0.333, "formation_energy_eV_per_atom": -2.191, "structure_is_from": "Alexandria"}, {"formula": "Ba5Sb2O9(O2)", "space_group": "C2/c", "share_of_atoms": 0.3, "formation_energy_eV_per_atom": -2.439, "structure_is_by_analogy": true}, {"formula": "BaAg2O4", "space_group": "I4_1/a", "share_of_atoms": 0.292, "formation_energy_eV_per_atom": -1.074, "structure_is_by_analogy": true}, {"formula": "BaSb2O6", "space_group": "P-31m", "share_of_atoms": 0.075, "formation_energy_eV_per_atom": -2.075, "structure_is_from": "the Materials Project"}], "energy_above_that_mixture_meV_per_atom": 28}, "structure": {"cell": {"a": 5.629, "c": 9.213}, "sites": [["Ag", "2a", 0, 0, 0], ["Ba", "4d", 0, 0.5, 0.25], ["Sb", "2b", 0, 0, 0.5], ["O", "4e", 0, 0, 0.2896], ["O", "8h", 0.201, 0.2992, 0]], "relaxed_in": "r²SCAN", "before_relaxation": {"source": "a calculated one from the Alexandria database", "space_group": "I4/m", "cell": {"a": 5.695, "c": 9.459}, "sites": [["Ag", "2a", 0, 0, 0], ["Ba", "4d", 0, 0.5, 0.25], ["Sb", "2b", 0, 0, 0.5], ["O", "4e", 0, 0, 0.2914], ["O", "8h", 0.1938, 0.3086, 0]]}}, "notes_on_the_results": {"notes": ["Through its 6 O, Ag shares faces with 8 Ba, and corners with 6 Sb. Through its 12 O, Ba shares faces with 4 Ag, 6 Ba and 4 Sb, and corners with 12 Ba. Through its 6 O, Sb shares faces with 8 Ba, and corners with 6 Ag.", "No moments survive from a start with parallel spins.", "The band gap is indirect, from the zone-boundary point k = (0, 0, 1) to a point near k = (0.26, 0.51, 0.47). The least direct gap lies at a point near k = (0.49, 0.27, 0.36). Here k is in the reciprocal axes of the conventional cell."]}, "run_times": {"relaxation_and_ground_state": ["The learned potential PET-MAD, first guess at the structure, which DFT may not use (10 atoms): 14 s on 4 vCPUs (AMD EPYC).", "r²SCAN single point, 3 runs (10 atoms): from 8 s (4×4×4 k-mesh) to 14 s (245 k-points) on 4 vCPUs (AMD EPYC), summing to 32 s.", "r²SCAN relaxation (10 atoms, 4×4×4 k-mesh, 5 steps): 12 s on 4 vCPUs (AMD EPYC).", "r²SCAN single point with band energies, 4 runs (10 atoms, 4×4×4 k-mesh): from 6 s (bands at 15 k-points) to 14 s (bands at 82 k-points) on 4 vCPUs (AMD EPYC), summing to 38 s.", "r²SCAN+SOC single point with band energies (10 atoms, 4×4×4 k-mesh, bands at 11 k-points): 9 s on 16 vCPUs (AMD EPYC).", "Together these used 8.8 vCPU-minutes."]}}